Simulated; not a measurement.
{"formula": "Zr5TaSi4", "space_group": "P4/m", "property": "optical response and colour of a metal", "method": {"name": "r²SCAN", "program": "dft", "known_error": "In our tests on 21 metals, its reflectance near 633 nm missed the measured one by 4 percentage points in the median, but by 19 to 28 in copper, TiN and AuAl₂, and in an earlier test by 38 in VN."}, "notes": ["The spectrum is that of independent particles, without local fields or spin–orbit coupling. The free electrons' damping isn't calculated, but taken as 0.1 eV. The transitions between bands are smeared by 0.1 eV, and their lifetimes, which would smooth peaks and dips, are left out.", "A reflectance is a flat surface's at normal incidence, and the colour is that of its mirror reflection in daylight. They and ε are means over polarisations. The film is free-standing and has that mean ε, and the sunlight is AM1.5G. The sphere is far smaller than the wavelength, and a value for a range is a mean over photon energy.", "The lowest plasmon is taken as the first energy at which ε₁ rises through zero with an ε₂ under 2, or under 5 if that zero is sharp. The strongest peak of energy loss can lie far higher. Over 8 eV ε₁ often grazes zero, so the plasmon can be many eV wide, and another zero could have counted. Its energy hasn't been tested against measurement."], "structure": {"cell": {"a": 6.978, "c": 3.732}, "sites": [["Zr", "1a", 0, 0, 0], ["Zr", "4k", 0.1794, 0.3296, 0.5], ["Ta", "1c", 0.5, 0.5, 0], ["Si", "4j", 0.1258, 0.6215, 0]], "relaxed_in": "r²SCAN", "starting_structure": "a calculated one, made by putting other elements into a structure from the Materials Project or the Crystallography Open Database and relaxing it with the learned potential PET-OMat"}, "values": {"unscreened_plasma_energy_of_free_electrons_eV": 3.68, "polarisation_of_plasmon_and_onset": "none, as they are those of the mean ε", "lowest_plasmon_eV": 18.25, "interband_onset_eV": null, "reflectance_percent": {"450 nm": 45, "550 nm": 48, "633 nm": 51, "650 nm": 51}, "permittivity_at_633_nm": {"ε1": 2.8, "ε2": 19}, "interband_ε2": {"0.5 eV": 45, "0.75 eV": 31, "1 eV": 26, "1.25 eV": 23, "1.5 eV": 23, "2 eV": 18, "3 eV": 14, "5 eV": 11}, "colour_CIELAB": {"L*": 75, "a*": 1, "b*": 4, "C*": 4}, "sunlight_absorbed_by_an_opaque_piece_percent": 47, "daylight_through_a_10_nm_film_percent": 26, "width_of_hyperbolic_range_eV": 0.0, "absorption_of_a_small_sphere_in_water_um2_per_um3": {"400 to 700 nm": 14, "700 to 1350 nm": 5.5}, "mean_interband_ε2_from_800_to_2500_nm": 28}, "ground_state": {"method": "r²SCAN", "program": "dft", "energy_above_hull_meV_per_atom": 7, "magnetic_order": "none"}, "notes_on_the_results": {"notes": ["The free electrons' plasma energy is 3.68 eV (3.7 across c and 3.6 along c). The mean ε₁ first rises through zero at 1.02 eV, but with an ε₂ of 26 that is too damped to count as a plasmon. The lowest zero that is sharp, or has little loss, is the plasmon at 18.25 eV.", "The mean ε₂ of the transitions between bands is already over 1 at 0.3 eV, the lowest energy that is looked at, so no onset is given. A clear window, in which it stays under 1 just above the plasmon, is looked for only where the plasmon lies under 5 eV.", "At 633 nm, depending on the polarisation, it reflects 52% across c and 48% along c, a contrast of 4 points.", "The absorption of a small sphere of it in water has no strong, clear peak between 0.5 and 5 eV, but rises to 47 μm² per μm³ by 5 eV. The sphere's plasmon needs ε₁ near −3.5 and a small ε₂.", "From 5.10 eV to 6.41 eV, ε₁ is negative for one polarisation and positive for another, and that is the widest of several such stretches. But to count as hyperbolic it has to be larger in size than ε₂ in both, and no such range is 0.05 eV wide. Within that stretch it comes nearest at 5.80 eV, where ε is 1.1 + 9.0i across c and −1.1 + 9.9i along c."]}, "run_times": {"this_property": ["r²SCAN single point with independent-particle optics (10 atoms, 350 k-points, 84 empty bands): 14 min on 4 vCPUs (AMD EPYC)."]}}